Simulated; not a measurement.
{"formula": "Sr2Co(SeO3)3", "space_group": "P-1", "property": "infrared spectrum", "method": {"name": "r²SCAN+U (U = 2.3 eV on Co), from the harmonic vibrations at Γ and the Born charges, with those charges from Berry phases, and with the electronic permittivity in HSE06", "program": "dft", "known_error": "In our tests of r²SCAN on 200 measured infrared and Raman lines of 41 crystals, half of the frequencies were within 1.6% and nine in ten within 7%, soft ones worst, but no intensity was compared with a measurement; none of those tests was on a magnet."}, "notes": ["In our tests HSE06's electronic permittivity was 5% below the measured one in MnO, and 7 to 25% below PBEsol+U's in four oxides.", "By symmetry, the optical modes are 45Ag, seen in Raman spectra alone; and 42Au, seen in infrared spectra alone.", "Only a few kinds of bond are examined in naming a mode's motion, so it may also stretch others.", "The lines are at their harmonic, transverse frequencies. Stability away from Γ wasn't calculated. Intensities are areas, averaged over directions and for a mole of the formula as it's written. A relative one has the largest as 100, and is null where symmetry forbids the line. Only the main shares of the kinetic energy are given.", "The remaining notes are on the crystal's structure and ground state.", "In our tests on oxides, the gap in r²SCAN with a U missed measured ones by 0.5 eV on average, and was about as often too wide as too narrow.", "r²SCAN+U can choose the wrong magnetic order, or give one to a crystal that really has none."], "caution": "Some of these results are doubtful; see the notes after them.", "structure": {"cell": {"a": 7.343, "b": 7.659, "c": 8.749, "alpha": 103.37, "beta": 105.59, "gamma": 95.42}, "sites": [["Sr", "2i", 0.1262, 0.4845, 0.3053], ["Sr", "2i", 0.2539, 0.9106, 0.1102], ["Co", "2i", 0.4037, 0.6637, 0.745], ["Se", "2i", 0.134, 0.9162, 0.7048], ["Se", "2i", 0.2652, 0.3642, 0.9135], ["Se", "2i", 0.4027, 0.2102, 0.5427], ["O", "2i", 0.013, 0.1258, 0.1825], ["O", "2i", 0.0254, 0.2965, 0.8551], ["O", "2i", 0.1318, 0.6989, 0.5954], ["O", "2i", 0.2693, 0.5896, 0.9106], ["O", "2i", 0.3272, 0.3676, 0.116], ["O", "2i", 0.3356, 0.4204, 0.568], ["O", "2i", 0.3517, 0.9456, 0.8504], ["O", "2i", 0.3736, 0.7506, 0.3279], ["O", "2i", 0.4393, 0.1799, 0.3556]], "relaxed_in": "r²SCAN+U (U = 2.3 eV on Co)", "starting_structure": "a calculated one from the Materials Project"}, "values": {"infrared_active_lines": 42, "strongest_line_cm-1": 733, "its_intensity_km_per_mol": 975, "total_intensity_km_per_mol": 6853, "highest_polar_longitudinal_frequency_cm-1": 849, "lines": [{"frequency_cm-1": 59, "symmetry": "Au", "relative_intensity": 3, "raman_active": false, "kinetic_energy": "O 37%, Se 35%, Sr 24%"}, {"frequency_cm-1": 66, "symmetry": "Ag", "relative_intensity": null, "raman_active": true, "kinetic_energy": "O 35%, Sr 34%, Se 25%"}, {"frequency_cm-1": 76, "symmetry": "Ag", "relative_intensity": null, "raman_active": true, "kinetic_energy": "O 41%, Se 40%", "motion": "shifts SeO₃ groups"}, {"frequency_cm-1": 80, "symmetry": "Ag", "relative_intensity": null, "raman_active": true, "kinetic_energy": "Sr 57%, Se 24%"}, {"frequency_cm-1": 83, "symmetry": "Ag", "relative_intensity": null, "raman_active": true, "kinetic_energy": "Sr 47%, Se 25%, O 23%"}, {"frequency_cm-1": 89, "symmetry": "Au", "relative_intensity": 0, "raman_active": false, "kinetic_energy": "Sr 61%, Se 21%, O 18%"}, {"frequency_cm-1": 91, "symmetry": "Ag", "relative_intensity": null, "raman_active": true, "kinetic_energy": "Se 42%, O 28%, Sr 17%"}, {"frequency_cm-1": 95, "symmetry": "Au", "relative_intensity": 0, "raman_active": false, "kinetic_energy": "Se 46%, O 28%, Sr 24%", "motion": "shifts SeO₃ groups"}, {"frequency_cm-1": 99, "symmetry": "Ag", "relative_intensity": null, "raman_active": true, "kinetic_energy": "Se 53%, O 23%, Sr 19%", "motion": "shifts SeO₃ groups"}, {"frequency_cm-1": 102, "symmetry": "Au", "relative_intensity": 5, "raman_active": false, "kinetic_energy": "O 41%, Sr 33%, Se 20%"}, {"frequency_cm-1": 102, "symmetry": "Ag", "relative_intensity": null, "raman_active": true, "kinetic_energy": "Sr 52%, Se 27%, O 19%"}, {"frequency_cm-1": 103, "symmetry": "Au", "relative_intensity": 3, "raman_active": false, "kinetic_energy": "O 35%, Se 35%, Sr 18%"}, {"frequency_cm-1": 108, "symmetry": "Ag", "relative_intensity": null, "raman_active": true, "kinetic_energy": "Sr 39%, O 30%, Se 26%"}, {"frequency_cm-1": 114, "symmetry": "Au", "relative_intensity": 11, "raman_active": false, "kinetic_energy": "Sr 34%, O 32%, Se 29%"}, {"frequency_cm-1": 114, "symmetry": "Ag", "relative_intensity": null, "raman_active": true, "kinetic_energy": "Se 40%, O 25%, Sr 24%", "motion": "shifts SeO₃ groups"}, {"frequency_cm-1": 116, "symmetry": "Au", "relative_intensity": 9, "raman_active": false, "kinetic_energy": "Sr 45%, Se 30%, O 22%"}, {"frequency_cm-1": 119, "symmetry": "Ag", "relative_intensity": null, "raman_active": true, "kinetic_energy": "Sr 58%, O 20%, Se 17%"}, {"frequency_cm-1": 121, "symmetry": "Ag", "relative_intensity": null, "raman_active": true, "kinetic_energy": "Se 39%, O 35%, Sr 22%"}, {"frequency_cm-1": 125, "symmetry": "Au", "relative_intensity": 7, "raman_active": false, "kinetic_energy": "Sr 36%, Se 27%, O 26%"}, {"frequency_cm-1": 126, "symmetry": "Au", "relative_intensity": 1, "raman_active": false, "kinetic_energy": "Se 48%, Sr 25%, O 21%", "motion": "shifts SeO₃ groups"}, {"frequency_cm-1": 134, "symmetry": "Ag", "relative_intensity": null, "raman_active": true, "kinetic_energy": "Se 41%, O 40%"}, {"frequency_cm-1": 136, "symmetry": "Ag", "relative_intensity": null, "raman_active": true, "kinetic_energy": "O 45%, Se 30%, Sr 18%"}, {"frequency_cm-1": 144, "symmetry": "Ag", "relative_intensity": null, "raman_active": true, "kinetic_energy": "Se 50%, Sr 25%, O 23%", "motion": "shifts SeO₃ groups"}, {"frequency_cm-1": 146, "symmetry": "Au", "relative_intensity": 2, "raman_active": false, "kinetic_energy": "O 43%, Sr 26%, Se 22%"}, {"frequency_cm-1": 152, "symmetry": "Ag", "relative_intensity": null, "raman_active": true, "kinetic_energy": "O 51%, Se 23%, Sr 23%"}, {"frequency_cm-1": 153, "symmetry": "Au", "relative_intensity": 5, "raman_active": false, "kinetic_energy": "Sr 38%, Se 29%, O 26%"}, {"frequency_cm-1": 160, "symmetry": "Au", "relative_intensity": 2, "raman_active": false, "kinetic_energy": "O 71%, Sr 23%", "motion": "turns SeO₃ groups"}, {"frequency_cm-1": 162, "symmetry": "Ag", "relative_intensity": null, "raman_active": true, "kinetic_energy": "O 46%, Se 21%, Sr 19%"}, {"frequency_cm-1": 165, "symmetry": "Au", "relative_intensity": 4, "raman_active": false, "kinetic_energy": "O 42%, Se 38%"}, {"frequency_cm-1": 170, "symmetry": "Ag", "relative_intensity": null, "raman_active": true, "kinetic_energy": "O 32%, Sr 29%, Co 21%"}, {"frequency_cm-1": 174, "symmetry": "Ag", "relative_intensity": null, "raman_active": true, "kinetic_energy": "Sr 39%, O 31%, Se 17%"}, {"frequency_cm-1": 176, "symmetry": "Au", "relative_intensity": 11, "raman_active": false, "kinetic_energy": "O 37%, Sr 32%, Se 28%"}, {"frequency_cm-1": 179, "symmetry": "Au", "relative_intensity": 8, "raman_active": false, "kinetic_energy": "O 36%, Sr 31%, Se 31%"}, {"frequency_cm-1": 189, "symmetry": "Au", "relative_intensity": 0, "raman_active": false, "kinetic_energy": "O 61%, Se 21%"}, {"frequency_cm-1": 190, "symmetry": "Ag", "relative_intensity": null, "raman_active": true, "kinetic_energy": "O 54%, Sr 20%, Se 15%"}, {"frequency_cm-1": 198, "symmetry": "Au", "relative_intensity": 6, "raman_active": false, "kinetic_energy": "Co 39%, O 36%"}, {"frequency_cm-1": 205, "symmetry": "Ag", "relative_intensity": null, "raman_active": true, "kinetic_energy": "O 48%, Co 27%"}, {"frequency_cm-1": 209, "symmetry": "Au", "relative_intensity": 1, "raman_active": false, "kinetic_energy": "O 75%, Co 17%", "motion": "turns SeO₃ groups"}, {"frequency_cm-1": 215, "symmetry": "Ag", "relative_intensity": null, "raman_active": true, "kinetic_energy": "O 72%, Se 18%", "motion": "turns SeO₃ groups"}, {"frequency_cm-1": 218, "symmetry": "Au", "relative_intensity": 10, "raman_active": false, "kinetic_energy": "O 69%", "motion": "turns SeO₃ groups"}, {"frequency_cm-1": 223, "symmetry": "Ag", "relative_intensity": null, "raman_active": true, "kinetic_energy": "O 68%, Co 16%"}, {"frequency_cm-1": 227, "symmetry": "Au", "relative_intensity": 14, "raman_active": false, "kinetic_energy": "O 68%, Co 16%"}, {"frequency_cm-1": 232, "symmetry": "Ag", "relative_intensity": null, "raman_active": true, "kinetic_energy": "O 73%", "motion": "turns SeO₃ groups"}, {"frequency_cm-1": 245, "symmetry": "Au", "relative_intensity": 4, "raman_active": false, "kinetic_energy": "O 47%, Co 36%"}, {"frequency_cm-1": 246, "symmetry": "Ag", "relative_intensity": null, "raman_active": true, "kinetic_energy": "O 64%, Co 22%", "motion": "turns SeO₃ groups"}, {"frequency_cm-1": 251, "symmetry": "Au", "relative_intensity": 16, "raman_active": false, "kinetic_energy": "O 44%, Co 36%"}, {"frequency_cm-1": 252, "symmetry": "Ag", "relative_intensity": null, "raman_active": true, "kinetic_energy": "O 66%, Se 17%", "motion": "turns SeO₃ groups"}, {"frequency_cm-1": 264, "symmetry": "Ag", "relative_intensity": null, "raman_active": true, "kinetic_energy": "O 68%, Co 20%", "motion": "turns SeO₃ groups"}, {"frequency_cm-1": 276, "symmetry": "Au", "relative_intensity": 11, "raman_active": false, "kinetic_energy": "O 90%", "motion": "turns SeO₃ groups"}, {"frequency_cm-1": 293, "symmetry": "Ag", "relative_intensity": null, "raman_active": true, "kinetic_energy": "O 76%, Co 16%", "motion": "turns SeO₃ groups"}, {"frequency_cm-1": 300, "symmetry": "Au", "relative_intensity": 8, "raman_active": false, "kinetic_energy": "O 77%, Co 17%", "motion": "turns SeO₃ groups"}, {"frequency_cm-1": 336, "symmetry": "Au", "relative_intensity": 2, "raman_active": false, "kinetic_energy": "O 87%", "motion": "bends SeO₃ groups"}, {"frequency_cm-1": 340, "symmetry": "Ag", "relative_intensity": null, "raman_active": true, "kinetic_energy": "O 88%", "motion": "bends SeO₃ groups"}, {"frequency_cm-1": 345, "symmetry": "Au", "relative_intensity": 16, "raman_active": false, "kinetic_energy": "O 88%", "motion": "bends SeO₃ groups"}, {"frequency_cm-1": 354, "symmetry": "Ag", "relative_intensity": null, "raman_active": true, "kinetic_energy": "O 87%", "motion": "bends SeO₃ groups"}, {"frequency_cm-1": 391, "symmetry": "Au", "relative_intensity": 13, "raman_active": false, "kinetic_energy": "O 91%", "motion": "bends SeO₃ groups"}, {"frequency_cm-1": 394, "symmetry": "Ag", "relative_intensity": null, "raman_active": true, "kinetic_energy": "O 94%", "motion": "bends SeO₃ groups"}, {"frequency_cm-1": 409, "symmetry": "Au", "relative_intensity": 18, "raman_active": false, "kinetic_energy": "O 92%", "motion": "bends SeO₃ groups"}, {"frequency_cm-1": 410, "symmetry": "Ag", "relative_intensity": null, "raman_active": true, "kinetic_energy": "O 92%", "motion": "bends SeO₃ groups"}, {"frequency_cm-1": 420, "symmetry": "Ag", "relative_intensity": null, "raman_active": true, "kinetic_energy": "O 90%", "motion": "bends SeO₃ groups"}, {"frequency_cm-1": 426, "symmetry": "Ag", "relative_intensity": null, "raman_active": true, "kinetic_energy": "O 91%", "motion": "bends SeO₃ groups"}, {"frequency_cm-1": 430, "symmetry": "Au", "relative_intensity": 6, "raman_active": false, "kinetic_energy": "O 92%", "motion": "bends SeO₃ groups"}, {"frequency_cm-1": 437, "symmetry": "Au", "relative_intensity": 9, "raman_active": false, "kinetic_energy": "O 89%", "motion": "bends SeO₃ groups"}, {"frequency_cm-1": 453, "symmetry": "Au", "relative_intensity": 37, "raman_active": false, "kinetic_energy": "O 82%, Se 18%", "motion": "bends SeO₃ groups"}, {"frequency_cm-1": 453, "symmetry": "Ag", "relative_intensity": null, "raman_active": true, "kinetic_energy": "O 79%, Se 20%", "motion": "bends SeO₃ groups"}, {"frequency_cm-1": 460, "symmetry": "Au", "relative_intensity": 13, "raman_active": false, "kinetic_energy": "O 84%, Se 15%", "motion": "bends SeO₃ groups"}, {"frequency_cm-1": 466, "symmetry": "Au", "relative_intensity": 24, "raman_active": false, "kinetic_energy": "O 82%, Se 16%", "motion": "bends SeO₃ groups"}, {"frequency_cm-1": 472, "symmetry": "Ag", "relative_intensity": null, "raman_active": true, "kinetic_energy": "O 85%", "motion": "bends SeO₃ groups"}, {"frequency_cm-1": 492, "symmetry": "Ag", "relative_intensity": null, "raman_active": true, "kinetic_energy": "O 85%", "motion": "bends SeO₃ groups"}, {"frequency_cm-1": 679, "symmetry": "Ag", "relative_intensity": null, "raman_active": true, "kinetic_energy": "O 82%, Se 18%", "motion": "stretches Se–O antisymmetrically"}, {"frequency_cm-1": 688, "symmetry": "Au", "relative_intensity": 53, "raman_active": false, "kinetic_energy": "O 81%, Se 19%", "motion": "stretches Se–O antisymmetrically"}, {"frequency_cm-1": 700, "symmetry": "Au", "relative_intensity": 62, "raman_active": false, "kinetic_energy": "O 82%, Se 18%", "motion": "stretches Se–O antisymmetrically"}, {"frequency_cm-1": 701, "symmetry": "Ag", "relative_intensity": null, "raman_active": true, "kinetic_energy": "O 82%, Se 18%", "motion": "stretches Se–O antisymmetrically"}, {"frequency_cm-1": 712, "symmetry": "Au", "relative_intensity": 93, "raman_active": false, "kinetic_energy": "O 83%, Se 17%", "motion": "stretches Se–O antisymmetrically"}, {"frequency_cm-1": 733, "symmetry": "Au", "relative_intensity": 100, "raman_active": false, "kinetic_energy": "O 81%, Se 19%", "motion": "stretches Se–O antisymmetrically"}, {"frequency_cm-1": 733, "symmetry": "Ag", "relative_intensity": null, "raman_active": true, "kinetic_energy": "O 82%, Se 18%", "motion": "stretches Se–O antisymmetrically"}, {"frequency_cm-1": 739, "symmetry": "Ag", "relative_intensity": null, "raman_active": true, "kinetic_energy": "O 81%, Se 19%", "motion": "stretches Se–O antisymmetrically"}, {"frequency_cm-1": 757, "symmetry": "Ag", "relative_intensity": null, "raman_active": true, "kinetic_energy": "O 84%, Se 16%", "motion": "stretches Se–O antisymmetrically"}, {"frequency_cm-1": 757, "symmetry": "Au", "relative_intensity": 61, "raman_active": false, "kinetic_energy": "O 85%, Se 15%", "motion": "stretches Se–O antisymmetrically"}, {"frequency_cm-1": 782, "symmetry": "Ag", "relative_intensity": null, "raman_active": true, "kinetic_energy": "O 84%, Se 16%", "motion": "stretches Se–O antisymmetrically"}, {"frequency_cm-1": 791, "symmetry": "Au", "relative_intensity": 11, "raman_active": false, "kinetic_energy": "O 89%", "motion": "stretches Se–O symmetrically"}, {"frequency_cm-1": 799, "symmetry": "Ag", "relative_intensity": null, "raman_active": true, "kinetic_energy": "O 88%", "motion": "stretches Se–O"}, {"frequency_cm-1": 805, "symmetry": "Au", "relative_intensity": 25, "raman_active": false, "kinetic_energy": "O 85%, Se 15%", "motion": "stretches Se–O"}, {"frequency_cm-1": 812, "symmetry": "Au", "relative_intensity": 12, "raman_active": false, "kinetic_energy": "O 87%", "motion": "stretches Se–O"}, {"frequency_cm-1": 813, "symmetry": "Ag", "relative_intensity": null, "raman_active": true, "kinetic_energy": "O 88%", "motion": "stretches Se–O"}, {"frequency_cm-1": 840, "symmetry": "Au", "relative_intensity": 5, "raman_active": false, "kinetic_energy": "O 89%", "motion": "stretches Se–O"}, {"frequency_cm-1": 840, "symmetry": "Ag", "relative_intensity": null, "raman_active": true, "kinetic_energy": "O 90%", "motion": "stretches Se–O symmetrically"}]}, "ground_state": {"method": "r²SCAN+U", "program": "dft", "energy_above_hull_meV_per_atom": 0, "magnetic_order": "antiferromagnetic"}, "notes_on_the_results": {"notes": ["The second strongest line, at 712 cm⁻¹, is 93% as strong as the strongest, so a small error could make them change places.", "The Born charges, as means over directions and each element's atoms, are 2.63 for Sr, 2.31 for Co, 2.44 for Se and −1.65 for O. A line's dipole needn't follow from the mean Born charges, since their principal values run from 1.37 to 3.12 for Se and from −2.91 to −0.86 for O."]}, "run_times": {"this_property": ["r²SCAN+U finite-difference Γ-point phonons with their ground state (60 atoms, 12 k-points, spin-polarised): 2.2 h on 16 vCPUs (AMD EPYC).", "r²SCAN+U single point with Berry-phase polarisation, 91 runs (60 atoms, 18 k-points, spin-polarised): 50 s to 2.2 min each on 16 vCPUs, summing to 2.5 h.", "HSE06 single point (60 atoms, 4 k-points, spin-polarised): 46 min on 16 vCPUs (AMD EPYC).", "HSE06 DFPT permittivity and Born charges with their ground state (60 atoms, 4 k-points, further k-points of its own for the field's response, spin-polarised): 18 min on 32 vCPUs (AMD EPYC).", "Together these used 97 vCPU-hours."]}}